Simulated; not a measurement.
{"formula": "C6H8Be2F6N4", "space_group": "C2/c", "property": "spin–orbit splittings at the band edges", "method": {"name": "r²SCAN with spin–orbit coupling", "program": "dft", "known_error": "In our tests on 11 semiconductors with no atom heavier than tellurium, r²SCAN's split-off energies were typically 5% under the measured ones (in Carrier and Wei, arXiv:cond-mat/0403409), while its gaps are usually too narrow, and its spin splittings have had only one test against measurement (Sakano et al., arXiv:1205.3005)."}, "notes": ["The bands, and so the gap, were made self-consistent with spin–orbit coupling, with no atom moved.", "The crystal has an inversion, which with time reversal keeps every level twofold, so no band's spins are split.", "Coordinates of k are in the reciprocal axes of the conventional cell.", "The remaining notes are on the crystal's structure and ground state.", "The gap in r²SCAN+rVV10 is typically 20 to 30% too narrow, by our tests."], "values": {"r²SCAN_gap_without_the_coupling_eV": 3.94, "r²SCAN_gap_with_the_coupling_eV": 3.94, "valence_top_at": "zone-boundary point k = (0.5, 0.5, 0)", "conduction_bottom_at": "zone-boundary point k = (1, 0, 0)", "valence_spin_splitting_meV": 0, "valence_spin_splitting_coefficient_α_eV_Å": 0, "conduction_spin_splitting_meV": 0, "conduction_spin_splitting_coefficient_α_eV_Å": 0}, "structure": {"cell": {"a": 14.487, "b": 4.543, "c": 14.111, "beta": 101.46}, "sites": [["Be", "8f", 0.2112, 0.1207, 0.2902], ["C", "8f", -0.0031, 0.2442, 0.8878], ["C", "8f", 0.0252, 0.1096, 0.9781], ["C", "8f", 0.1123, 0.2355, 0.0179], ["N", "8f", 0.0637, 0.4344, 0.8762], ["N", "8f", 0.133, 0.4283, 0.9543], ["H", "8f", 0.0655, 0.2134, 0.6674], ["H", "8f", 0.0715, 0.4227, 0.3197], ["H", "8f", 0.1591, 0.2023, 0.0865], ["H", "8f", 0.1887, 0.4285, 0.4566], ["F", "8f", 0.1094, 0.2132, 0.2503], ["F", "8f", 0.2219, 0.2188, 0.7701], ["F", "8f", 0.2431, 0.1841, 0.3972]], "relaxed_in": "r²SCAN+rVV10", "starting_structure": "a measured one from the Crystallography Open Database"}, "ground_state": {"method": "r²SCAN+rVV10", "program": "dft", "energy_above_hull_meV_per_atom": 178, "magnetic_order": "none"}, "notes_on_the_results": {"notes": ["Without the coupling, neither edge is a threefold level that lies clear of the other bands, so no split-off energy is given.", "The remaining notes are on the crystal's structure and ground state.", "Its volume ends 5% smaller than in the measured structure from which it began. The calculation leaves out thermal and zero-point expansion."]}, "run_times": {"this_property": ["r²SCAN single point, 2 runs (52 atoms): 6 s (25 k-points) and 14 s (80 k-points) on 16 vCPUs (AMD EPYC).", "r²SCAN single point with band energies, 2 runs (52 atoms, 25 k-points): 10 s (bands at 37 k-points) and 13 s (bands at 64 k-points) on 16 vCPUs (AMD EPYC).", "r²SCAN+SOC single point with band energies (52 atoms, 25 k-points, with a search for the band edges over many further k-points): 23 s on 16 vCPUs (AMD EPYC).", "Together these used 18 vCPU-minutes."]}}